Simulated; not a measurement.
{"formula": "C16H20CuN4O6", "space_group": "P-1", "property": "electric field gradients and quadrupole couplings", "method": {"name": "r²SCAN+rVV10", "program": "dft", "known_error": "In our tests on 74 crystals, none a known magnet or with a U, 83 quadrupole couplings lay typically 10% from the measured ones, but small ones can be far off, and in four salts with nearly degenerate d orbitals Fe's Mössbauer splittings were mostly 1.6 to 3 times too large."}, "notes": ["The gradients are for atoms at rest. Vzz is the tensor's principal value of largest size. A coupling is the size of eQVzz/h, for the isotope's tabulated quadrupole moment Q (Stone, IAEA, INDC(NDS)-0833, 2021). A site's number counts its element's sites in the structure's order.", "The gradients are those of the magnetic state, whose order, uneven filling of the orbitals or slight distortion can give a site a gradient or an asymmetry that the structure's symmetry forbids. Where it makes a site's atoms differ, the largest is given. An NQR line leaves out the hyperfine field of that order, which would split it.", "Our tests had no ²H, and no ¹⁴N in a molecule. Where water or a CH₃, NH₃ or NH₄ group turns, a measured coupling is an average, and can be far smaller.", "The remaining notes are on the crystal's structure and ground state.", "r²SCAN binds monovalent Cu in oxides too weakly against divalent Cu and the metal, by about 0.1 eV for each Cu atom in our test against measurement. So it makes Cu₂O unstable against CuO and Cu, though the real one is stable.", "Without a U, the gap in r²SCAN+rVV10 of a compound with moments on an open d shell can be several times too narrow.", "r²SCAN+rVV10 can choose the wrong magnetic order, or give one to a crystal that really has none."], "caution": "Some of these results are doubtful; see the notes after them.", "values": {"sites": {"N1": {"Vzz_1e21_V_per_m2": -4.25, "asymmetry": 0.55, "isotope": "14N", "quadrupole_coupling_size_MHz": 2.1, "highest_NQR_line_MHz": 1.86}, "N2": {"Vzz_1e21_V_per_m2": -4.66, "asymmetry": 0.18, "isotope": "14N", "quadrupole_coupling_size_MHz": 2.3, "highest_NQR_line_MHz": 1.83}, "H1": {"Vzz_1e21_V_per_m2": 2.77, "asymmetry": 0.03, "isotope": "2H", "quadrupole_coupling_size_MHz": 0.192, "highest_NQR_line_MHz": 0.145}, "H2": {"Vzz_1e21_V_per_m2": 2.72, "asymmetry": 0.1, "isotope": "2H", "quadrupole_coupling_size_MHz": 0.188, "highest_NQR_line_MHz": 0.145}, "H3": {"Vzz_1e21_V_per_m2": 2.81, "asymmetry": 0.1, "isotope": "2H", "quadrupole_coupling_size_MHz": 0.194, "highest_NQR_line_MHz": 0.151}, "H4": {"Vzz_1e21_V_per_m2": 3.02, "asymmetry": 0.07, "isotope": "2H", "quadrupole_coupling_size_MHz": 0.209, "highest_NQR_line_MHz": 0.16}, "H5": {"Vzz_1e21_V_per_m2": 2.76, "asymmetry": 0.04, "isotope": "2H", "quadrupole_coupling_size_MHz": 0.191, "highest_NQR_line_MHz": 0.145}, "H6": {"Vzz_1e21_V_per_m2": 3.05, "asymmetry": 0.15, "isotope": "2H", "quadrupole_coupling_size_MHz": 0.211, "highest_NQR_line_MHz": 0.166}, "H7": {"Vzz_1e21_V_per_m2": 4.25, "asymmetry": 0.1, "isotope": "2H", "quadrupole_coupling_size_MHz": 0.293, "highest_NQR_line_MHz": 0.227}, "H8": {"Vzz_1e21_V_per_m2": 2.86, "asymmetry": 0.02, "isotope": "2H", "quadrupole_coupling_size_MHz": 0.197, "highest_NQR_line_MHz": 0.149}, "H9": {"Vzz_1e21_V_per_m2": 2.8, "asymmetry": 0.12, "isotope": "2H", "quadrupole_coupling_size_MHz": 0.193, "highest_NQR_line_MHz": 0.151}, "H10": {"Vzz_1e21_V_per_m2": 2.77, "asymmetry": 0.11, "isotope": "2H", "quadrupole_coupling_size_MHz": 0.191, "highest_NQR_line_MHz": 0.149}, "Cu": {"Vzz_1e21_V_per_m2": 3.85, "asymmetry": 0.75, "Vzz_axis": "towards a neighbouring O", "isotope": "63Cu", "quadrupole_coupling_size_MHz": 20.5, "highest_NQR_line_MHz": 11.2}, "C1": {"Vzz_1e21_V_per_m2": 3.86, "asymmetry": 0.42}, "C2": {"Vzz_1e21_V_per_m2": 2.63, "asymmetry": 0.26}, "C3": {"Vzz_1e21_V_per_m2": 2.6, "asymmetry": 0.26}, "C4": {"Vzz_1e21_V_per_m2": 0.69, "asymmetry": 0.74}, "C5": {"Vzz_1e21_V_per_m2": -3.04, "asymmetry": 0.37}, "C6": {"Vzz_1e21_V_per_m2": -2.25, "asymmetry": 0.1}, "C7": {"Vzz_1e21_V_per_m2": -2.29, "asymmetry": 0.17}, "C8": {"Vzz_1e21_V_per_m2": -2.67, "asymmetry": 0.57}, "O1": {"Vzz_1e21_V_per_m2": 10.4, "asymmetry": 0.79, "isotope": "17O", "quadrupole_coupling_size_MHz": 6.43, "highest_NQR_line_MHz": 1.76}, "O2": {"Vzz_1e21_V_per_m2": -12.6, "asymmetry": 0.5, "isotope": "17O", "quadrupole_coupling_size_MHz": 7.82, "highest_NQR_line_MHz": 2.24}, "O3": {"Vzz_1e21_V_per_m2": -13.9, "asymmetry": 0.88, "isotope": "17O", "quadrupole_coupling_size_MHz": 8.58, "highest_NQR_line_MHz": 2.31}}}, "structure": {"cell": {"a": 4.156, "b": 9.444, "c": 11.215, "alpha": 75.07, "beta": 85.74, "gamma": 79.32}, "sites": [["N", "2i", 0.2695, 0.9249, 0.87], ["N", "2i", 0.4025, 0.087, 0.2915], ["H", "2i", 0.0898, 0.4841, 0.1289], ["H", "2i", 0.1431, 0.2522, 0.4478], ["H", "2i", 0.1964, 0.8251, 0.3697], ["H", "2i", 0.1379, 0.71, 0.899], ["H", "2i", 0.2014, 0.4896, 0.753], ["H", "2i", 0.2431, 0.5739, 0.3382], ["H", "2i", 0.2596, 0.5168, 0.4816], ["H", "2i", 0.3234, 0.4338, 0.9102], ["H", "2i", 0.4547, 0.3062, 0.304], ["H", "2i", 0.4814, 0.8947, 0.2163], ["Cu", "1a", 0, 0, 0], ["C", "2i", 0.0356, 0.2914, 0.8598], ["C", "2i", 0.0821, 0.1415, 0.4697], ["C", "2i", 0.114, 0.902, 0.4267], ["C", "2i", 0.1278, 0.4418, 0.8481], ["C", "2i", 0.1968, 0.0435, 0.3961], ["C", "2i", 0.2816, 0.7887, 0.8454], ["C", "2i", 0.4635, 0.9972, 0.787], ["C", "2i", 0.4829, 0.7796, 0.7453], ["O", "2i", 0.1598, 0.1876, 0.9499], ["O", "2i", 0.1571, 0.7237, 0.2146], ["O", "2i", 0.294, 0.4836, 0.4064]], "relaxed_in": "r²SCAN+rVV10", "starting_structure": "a measured one from the Crystallography Open Database"}, "ground_state": {"method": "r²SCAN+rVV10", "program": "dft", "energy_above_hull_meV_per_atom": 182, "magnetic_order": "ferromagnetic", "kind_of_order_is_decided_in_this_method": false}, "notes_on_the_results": {"notes": ["By Löwdin's projections, Cu's d orbitals hold 9.31 electrons, and dxy + dx²−y² − (dxz + dyz)/2 − dz² is +0.29, with z along the axis of Vzz. These counts move charge from anions to cations, so they compare only between sites with like neighbours, and to about 0.03 electron. A positive imbalance makes Vzz more positive, but uneven p orbitals, which aren't counted, often outweigh it.", "Where the asymmetry is near 1, Vzz's sign and axis say little.", "The remaining notes are on the crystal's structure and ground state.", "Its volume ends 7% smaller and its cell's a ends 12% shorter than in the measured structure from which it began. The calculation leaves out thermal and zero-point expansion.", "The magnetic order is undecided, since the lowest states are too close to rank with confidence."]}, "run_times": {"this_property": ["r²SCAN+rVV10 single point with electric field gradients (47 atoms, 120 k-points, spin-polarised): 69 s on 16 vCPUs (AMD EPYC).", "r²SCAN+rVV10 single point (47 atoms, 120 k-points, spin-polarised): 82 s on 16 vCPUs (AMD EPYC).", "Together these used 40 vCPU-minutes."]}}